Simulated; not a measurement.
{"formula": "GaCr5S8", "space_group": "Cm", "property": "refractive index and optical absorption", "method": {"name": "r²SCAN by independent particles, moved to HSE06's gap, without excitons, local fields, phonons or spin–orbit coupling", "program": "dft", "known_error": "We have no test on magnets, and in our tests on 54 other crystals with direct gaps over 1.2 eV, it missed the refractive index measured below the gap by 3% on average."}, "notes": ["In a magnet one shift for all transitions is crude, and those within an ion's own shell, which colour many such crystals, are missing.", "HSE06 can open a false gap in a magnetic chalcogenide, pnictide or intermetallic compound of V, Cr, Fe, Co or Ni that is really a metal, or make a real gap far too wide: in one of our tests three times the measured one.", "The onsets share the error of HSE06's gap. In our tests on 44 magnetic insulators of 3d metals, HSE06 missed the measured gap, mostly an edge of absorption, by 0.7 eV on average, and was usually too wide.", "Coordinates of k are in the reciprocal axes of the conventional cell.", "The remaining notes are on the crystal's structure and ground state.", "r²SCAN can choose the wrong magnetic order, or give one to a crystal that really has none."], "caution": "The crystal's structure or ground state is in some doubt; see the notes after the results.", "values": {"refractive_index_at_long_wavelengths": 3.01, "electronic_permittivity": 9.04, "refractive_index_at_589_nm": 3.5, "refractive_index_at_589_nm_by_polarisation": {"at 12° from a": 3.34, "at 27° from c": 3.51, "along b": 3.64}, "birefringence_at_long_wavelengths": 0.164, "birefringence_at_589_nm": 0.292, "abbe_number": null, "onset_of_direct_absorption_at_1_per_μm_eV": 2.33, "onset_above_band_gap_eV": 0.35, "onset_of_direct_absorption_at_10_per_μm_eV": 2.52, "direct_absorption_at_589_nm_per_μm": 0, "efficiency_of_an_ideal_solar_cell_0.5_μm_thick_by_direct_absorption_percent": 13.6}, "structure": {"cell": {"a": 17.942, "b": 3.461, "c": 8.553, "beta": 105.23}, "sites": [["Ga", "2a", 0, 0, 0], ["Cr", "2a", 0.1194, 0, 0.4373], ["Cr", "2a", 0.1629, 0, 0.793], ["Cr", "2a", 0.455, 0, 0.4566], ["Cr", "2a", 0.7523, 0, 0.12], ["Cr", "2a", 0.8043, 0, 0.4829], ["S", "2a", 0.0339, 0, 0.6059], ["S", "2a", 0.2219, 0, 0.3024], ["S", "2a", 0.2874, 0, 0.9673], ["S", "2a", 0.3752, 0, 0.6387], ["S", "2a", 0.5442, 0, 0.2832], ["S", "2a", 0.6254, 0, 0.947], ["S", "2a", 0.6985, 0, 0.6174], ["S", "2a", 0.8823, 0, 0.2986]], "relaxed_in": "r²SCAN", "starting_structure": "a guess, made by putting other elements into another crystal's structure, and relaxing or resizing it with learned potentials"}, "ground_state": {"method": "r²SCAN", "program": "dft", "energy_above_hull_meV_per_atom": 65, "magnetic_order": "ferrimagnetic"}, "notes_on_the_results": {"notes": ["Every transition is moved up by 0.97 eV, which makes the least direct gap 2.22 eV, as in HSE06. The band gap in HSE06 is 1.98 eV, and without a phonon or the flip of a spin nothing is absorbed between the two.", "The transition across r²SCAN's least direct gap, at a point near k = (1, 0.13, −0.5), is weak: its Kane energy 2|p|²/m is 0.03 eV, as a mean over polarisations. The first transition at that point whose mean Kane energy is 1 eV or more lies 0.90 eV higher.", "The polarisations' onsets lie close together: their spread, from where one reaches 1 per μm to where all do, is 0.04 eV.", "Up to 9 eV, the mean ε₂, smoothed, has peaks of 10 at 3.3 eV and 12 at 4.9 eV.", "The mean index rises by 0.7794 from 656 to 486 nm, for an Abbe number of 3.2, which doesn't count, since the crystal absorbs at or near those wavelengths.", "Sunlight (AM1.5G) offers 15.1 mA/cm² above the band gap of 1.98 eV, of which a film 500 nm thick on a mirror, with no reflection at its front, absorbs 8.9 by direct transitions. With only the radiative loss of a perfect absorber with that gap, a film's efficiency would be 13.6%.", "The remaining notes are on the crystal's structure and ground state.", "The crystal's relaxation moved far from the starting structure.", "The crystal's relaxation began in space group C2/m with 14 atoms in the primitive cell, and didn't keep that symmetry.", "The crystal lies 65 meV per atom above another structure of this formula, one built by analogy with a form of CuGaCr₄S₈, in space group F-43m.", "Without a U, the gap in r²SCAN of a compound with moments on an open d shell can be several times too narrow."]}, "run_times": {"this_property": ["HSE06 single point with band energies (14 atoms, 36 k-points, bands at 7 k-points, spin-polarised): 96 s on 16 vCPUs (AMD EPYC).", "r²SCAN single point with independent-particle optics, 2 runs (14 atoms, 192 k-points, spin-polarised): 80 s (1 k-point for the optics, 45 empty bands) and 21 min (76 empty bands) on 16 vCPUs (AMD EPYC).", "Together these used 6.5 vCPU-hours."]}}